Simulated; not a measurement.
{"formula": "Ca5Te4S", "space_group": "Immm", "property": "relaxed structure and formation energy", "method": {"name": "r²SCAN+rVV10", "program": "dft", "known_error": "On compounds with a large volume per atom in our tests, it missed measured formation enthalpies by 0.06 eV per atom and volumes by 1.7% on average. Its competing phases and elements may have used any of our builds. Put on one zero, their energies agreed within 0.13 meV per atom in nine of ten, but about one magnetic run in fifty ended in another state."}, "notes": ["A learned potential took the relaxation's first steps, and DFT finished it. No distortion of lower symmetry was looked for, except any that an order of spins or orbitals brings, so the crystal may be unstable against one.", "The values with spin–orbit coupling rest on a further run, with no atom moved. All the others leave it out.", "The hull is built from a list of measured and predicted phases of these elements, in the same method. Most of those were relaxed by a learned potential and then loosely by DFT, which in a few left the potential's cell as it was.", "A label such as Ca1 counts that element's sites, in the structure's order.", "The formation energy is relative to fcc Ca, trigonal Te and orthorhombic S₈.", "Our list of phases has no other structure of this formula, so none was compared.", "The gap in r²SCAN+rVV10 is typically 20 to 30% too narrow, by our tests.", "With spin–orbit coupling a gap in r²SCAN+rVV10 is usually too narrow, so it needn't be nearer the real one than the gap without."], "structure": {"cell": {"a": 4.369, "b": 6.245, "c": 22.054}, "sites": [["Ca", "2a", 0, 0, 0], ["Ca", "4i", 0, 0, 0.2027], ["Ca", "4i", 0, 0, 0.4117], ["Te", "4j", 0.5, 0, 0.0993], ["Te", "4j", 0.5, 0, 0.3052], ["S", "2d", 0.5, 0, 0.5]], "relaxed_in": "r²SCAN+rVV10", "before_relaxation": {"source": "a calculated one from the Alexandria database", "space_group": "Immm", "cell": {"a": 4.399, "b": 6.296, "c": 22.242}, "sites": [["Ca", "2a", 0, 0, 0], ["Ca", "4i", 0, 0, 0.2029], ["Ca", "4i", 0, 0, 0.412], ["Te", "4j", 0.5, 0, 0.0993], ["Te", "4j", 0.5, 0, 0.3053], ["S", "2d", 0.5, 0, 0.5]]}}, "values": {"formation_energy_eV_per_atom": -1.998, "energy_above_hull_meV_per_atom": 41, "cohesive_energy_eV_per_atom": 4.41, "band_gap_eV": 1.79, "gap_is_direct": false, "least_direct_gap_eV": 2.05, "density_g_per_cm3": 4.1, "volume_Å3_per_atom": 30.09, "magnetic_order": "none", "formation_energy_with_spin_orbit_eV_per_atom": -1.99, "band_gap_with_spin_orbit_eV": 1.59, "least_direct_gap_with_spin_orbit_eV": 1.85, "dimensions_of_bonding": 3, "is_polar": false, "nearest_neighbours_Å": {"Ca–S": 2.93, "Ca–Te": 3.09}, "neighbours": {"Ca1": "4 Te at 3.09 Å and 2 S at 3.12 Å [CaTe₄S₂ octahedron]", "Ca2": "6 Te (2 at 3.13, 2 at 3.14 and 2 at 3.16 Å) [CaTe₆ octahedron]", "Ca3": "2 S at 2.93 Å and 4 Te (2 at 3.13 and 2 at 3.21 Å) [CaS₂Te₄ octahedron, angles 86 to 97°]", "Te1": "6 Ca (2 at 3.09, 2 at 3.13 and 2 at 3.16 Å)", "Te2": "6 Ca (2 at 3.13, 2 at 3.14 and 2 at 3.21 Å)", "S": "6 Ca (4 at 2.93 and 2 at 3.12 Å)"}, "shortest_distances_of_other_pairs_Å": {"Ca–Ca": 3.89}, "lowest_mixture_of_other_formulas": [{"formula": "CaTe", "space_group": "Fm-3m", "share_of_atoms": 0.8, "formation_energy_eV_per_atom": -1.927, "structure_is_from": "the Materials Project"}, {"formula": "CaS", "space_group": "Fm-3m", "share_of_atoms": 0.2, "formation_energy_eV_per_atom": -2.485, "structure_is_from": "the Materials Project"}], "energy_above_that_mixture_meV_per_atom": 41}, "notes_on_the_results": {"notes": ["Through their 4 Te and 2 S, Ca1 and Ca3 each share edges with 12 Ca, and corners with 6 Ca (Ca–S/Te–Ca 171 to 180°). Through its 6 Te, Ca2 shares edges with 12 Ca, and corners with 6 Ca (Ca–Te–Ca 174 to 179°).", "No moments survive from a start with parallel spins.", "The band gap is indirect, from Γ to the zone-boundary point k = (0.5, 0, 0.5). The least direct gap lies at the zone-boundary point k = (0, 0, 1). Here k is in the reciprocal axes of the conventional cell."]}, "run_times": {"relaxation_and_ground_state": ["The learned potential PET-MAD, first guess at the structure, which DFT may not use (10 atoms): 12 s on 4 vCPUs (AMD EPYC).", "r²SCAN+rVV10 single point, 3 runs (10 atoms): from 8 s (25 k-points) to 26 s (120 k-points) on 4 vCPUs (AMD EPYC), summing to 53 s.", "r²SCAN+rVV10 relaxation (10 atoms, 36 k-points, 5 steps): 17 s on 4 vCPUs (AMD EPYC).", "r²SCAN+rVV10 single point with band energies (10 atoms, 36 k-points, bands at 62 k-points): 12 s on 16 vCPUs (AMD EPYC).", "r²SCAN+rVV10 single point with band energies (10 atoms, 36 k-points, bands at 13 k-points): 7 s on 4 vCPUs (AMD EPYC).", "r²SCAN+rVV10+SOC single point with band energies, 2 runs (10 atoms, 25 k-points): 11 s (bands at 9 k-points) and 21 s (with a search for the band edges over many further k-points) on 16 vCPUs (AMD EPYC).", "Together these used 18 vCPU-minutes."]}}